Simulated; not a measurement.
{"formula": "SrCrO4", "space_group": "I4_1/a", "property": "point defect", "of": {"defect": "Tm on Sr's site"}, "method": {"name": "r²SCAN supercell at one k-point, searched from several starting structures in PBEsol, corrected for its size, and set against HSE06's band edges, with the 4f electrons of Tm held in the core, as many as Tm³⁺ has", "program": "VASP 6.6.1, with our DFT code for the band edges and the permittivity, and pydefect 0.10.1 for the correction", "known_error": "This sort of defect wasn't checked systematically, but donors' levels deeper than 0.1 eV were 0.4 eV from measured ones on average, and anion vacancies' 0.6 eV; any level at which the 4f shell of Tm gains or loses an electron is missing, and so is any charge that needs one; formation energies were 0.5 eV off for Schottky and Frenkel pairs, nearly all in halides, and a like calculation of neutral oxygen vacancies was 0.8 eV off."}, "notes": ["Charges from +1 to −1 were calculated, in a supercell of 60 atoms whose images lie 10.3 Å apart. There, at one mean-value k-point, away from Γ, VASP relaxed nine defect structures with PBEsol, and then, with r²SCAN, the best at each charge that the defect held. A relaxation stops, often at its first step in the second functional, once it is predicted to gain under 4 meV more in the first or 8 meV in the second, and that gain is counted. One that runs out of steps may have up to 50 meV left. The size correction (after Kumagai and Oba) uses a static permittivity of 8.1 to 12.0 by axis.", "Only the nearest neighbours are listed, so longer bonds may be left out. In such a compound of Cr, HSE06's gap may be too wide as well as too narrow, and the levels' depths err with it. The edges' error also passes into the formation energies of charged states, and of those with a shallow or localised carrier.", "The remaining notes are on the crystal's structure and ground state.", "In a chromate or an alkali metal's vanadate, the gap in r²SCAN can be too wide, as four were by 15 to 23% in our tests."], "caution": "Some of these results are doubtful; see the notes after them.", "values": {"host_band_gap_eV": 3.85, "stable_charges": [1, 0], "further_charges_may_be_stable": true, "transition_levels": [{"charges": "+1/0", "above_valence_band_eV": 2.85, "below_conduction_band_eV": 1.0, "kind": "electron localised at the defect"}], "formation_energy_with_fermi_level_at_valence_band_top_eV": {"+1": -2.04, "0": 0.81}, "formation_energy_with_fermi_level_in_mid_gap_eV": -0.11, "growth_for_these_energies": {"favours_the_defect": "most", "chemical_potentials_from_elements_at_0_K_eV": {"Tm": -8.39, "Sr": -6.16}, "in_equilibrium_with": ["O₂ gas at 1000 K and 1 bar", "solid TmCrO₃ from the Materials Project"]}, "unpaired_electrons_outside_4f_shells": {"+1": 0, "0": 1}, "capture_of_a_carrier": {"charge_before": 0, "captures": "hole", "zero_phonon_line_eV": 2.85, "relaxation_energy_eV": 0.87, "mean_phonon_energy_meV": 78, "huang_rhys_factor": 11.1, "classical_barrier_to_nonradiative_capture_eV": 1.12, "emission_peak_if_radiative_eV": 1.98, "emission_width_at_300_K_eV": 0.65}}, "structure": {"origin_choice": 2, "cell": {"a": 5.189, "c": 12.325}, "sites": [["Sr", "4a", 0, 0.25, 0.125], ["Cr", "4b", 0, 0.25, 0.625], ["O", "16f", 0.1067, 0.0101, 0.6995]], "relaxed_in": "r²SCAN", "starting_structure": "a calculated one from the Open Quantum Materials Database"}, "ground_state": {"method": "r²SCAN", "program": "our DFT code", "energy_above_hull_meV_per_atom": 14, "magnetic_order": "none"}, "notes_on_the_results": {"notes": ["Aligned by the mean electrostatic potential, HSE06's valence-band top lies 0.68 eV below r²SCAN's, and its conduction-band bottom 0.47 eV above r²SCAN's, whose gap is 2.70 eV with the supercell's settings. Unless it is said below, a deep level stays put while those edges move, so its depth changes by that edge's shift.", "At the level (+1/0) the electron is localised on a single Cr (one with 4 O neighbours). Its energy is taken from the orbital that it fills, in the distorted cell with that orbital empty, since r²SCAN would spread it out, and moves with the conduction-band bottom from r²SCAN to HSE06. It isn't known whether the defect can turn negative, since no starting structure put a second electron into the first one's distortion.", "At a charge of +1, it has 8 O at 2.35 to 2.41 Å, where Sr had 8 O at 2.61 Å. At a charge of 0 the defect has the localised electron. 69% of its orbital is on one Cr, with 21% in all on three O nearby. The Cr's 4 bonds to O, of 1.64 to 1.67 Å, lengthen by 0.05 Å.", "At a charge of 0 the defect can capture a hole from the valence-band top, which frees 2.85 eV. The atoms then move, by 2.4 amu^½ Å in mass-weighted distance, and give 0.87 eV to phonons, so the emission peaks at 1.98 eV. Of that relaxation, 0.34 eV is the correction for the cell's size, mostly for the ions' polarisation beyond it. The motion and its forces are only those within the cell. By the forces that set off that motion, the phonons' mean energy is 78 meV, and so the Huang–Rhys factor is 11. That makes the band 0.61 eV wide at half its height in the cold, and 0.65 eV at 300 K. The two states' parabolas cross 1.1 eV up, which is the classical barrier to capture without light. Any error in HSE06's gap passes into these energies. Stiff modes rule the phonons' mean energy, so the Huang–Rhys factor is a lower bound. This isn't the light of a transition within Tm's own d or f shells, which wasn't calculated. The hole is taken from its band's edge, though by this method it first traps itself in this crystal, by 0.45 eV, which would lower the zero-phonon line by as much. In our tests in GaN, this method's emission peaks were 0.15 to 0.9 eV too low.", "The 4f electrons of Tm are held in the core, so any band edge, level or trapping that they would bring is left out. At a charge of −1 the extra electrons spread widely from each of the search's usual starting structures that settled in PBEsol, whose conduction band lies too low. So three distorted starting structures were relaxed again at a k-point where that band lies 0.12 eV higher. None gave a settled structure with those electrons localised in the gap. A DX centre isn't ruled out.", "By this method an electron also traps itself in the perfect crystal, by 0.63 eV, so no more than the rest of its depth binds it to the defect.", "O₂ is taken as no richer than at 1000 K and 1 bar, and all else is at 0 K. With the Fermi level less than 2.04 eV above the valence-band top its energy is below zero, so it would form until it had pushed the Fermi level back.", "The remaining notes are on the crystal's structure and ground state.", "The crystal lies 14 meV per atom above another structure of this formula, a measured one (COD 9014695) in space group P2_1/c."]}, "run_times": {"this_property": ["Our DFT code, r²SCAN single point (12 atoms, 75 k-points): 6 s on 4 vCPUs (Intel Xeon 6975P-C).", "Our DFT code, HSE06 single point with band energies (12 atoms, 75 k-points, bands at 2 k-points): 30 s on 16 vCPUs (Intel Xeon).", "Our DFT code, r²SCAN single point with band energies (12 atoms, 128 k-points, bands at 4 k-points): 11 s on 4 vCPUs (Intel Xeon).", "Our DFT code, r²SCAN DFPT Γ-point phonons, permittivity and Born charges with their ground state (12 atoms, 128 k-points, further k-points of its own for the field's response): 23 s on 16 vCPUs (AMD EPYC).", "pydefect, finite-size charge corrections, 15 runs: 2 to 3 s each on 4 vCPUs, summing to 34 s.", "Its runs, timed or not, include those on the perfect crystal, and any on an element, but not those behind its hull of competing phases."]}}